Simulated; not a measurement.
{"material": "amorphous As₃₆Ge₅Se₅₉", "family": "infrared chalcogenide glasses", "design": {"base": "Se", "second": "Ge", "second_percent": 5, "third": "As", "third_percent": 36, "fourth": null, "fourth_percent": 0}, "nominal_atomic_percent": {"As": 36.0, "Ge": 5.0, "Se": 59.0}, "method": "One cell of this glass, which learned potentials quenched from the melt and DFT then relaxed. One cell's values scatter about the glass's. The melts were cooled under a load, which was chosen to bring six trial glasses near their measured densities. So fast a quench leaves more disorder than a real glass has, and the composition may really crystallise or unmix. VASP then calculated the cells in r²SCAN+rVV10 at one k-point, without spin. A cell counts as relaxed if no force is over 0.15 eV/Å. A learned potential proposes how the ions follow a strain or a field, and directions in which it slides are pinned. That can leave one cell's modulus a fifth too high. The moduli are Voigt's averages, an upper bound. Neighbours are counted within 0.4 Å of the sum of their covalent radii but not across four-membered rings, and their means are over the atoms. The mean bond length averages each kind of bond's median. The formation energy is from the elements' crystals and molecules, whose runs had their own cutoff and k-meshes, with no correction. The electrons' responses are plain r²SCAN's. The spectrum is of independent electrons on a finer mesh, with the empty bands raised by HSE06's shift. Tauc's line is fitted where α is 100,000 to 400,000 per cm. The index is at 1550 nm, from that spectrum alone. The index leaves out the defects' absorption, below the Tauc gap or under 0.25 eV in r²SCAN. A nearly gapless cell's index can be a fifth from the others'.", "check_against_measurements": {"summary": "Against measurements on chalcogenide films and glasses, this method's mean error, and its root-mean-square error in a change, were: density 3% low and 4% (32 cases, and 1 with no value); Young's modulus 14% low and 20% (32 cases); index 7% high and 11% (18 cases); dielectric constant κ 4% high and 24% (8 cases, and 2 with no value); Tauc gap 22% low and 29% (27 cases). Over amorphous materials of all sorts, they were 1% high and 2% for 50 bond lengths, and 1% high and 13% for 53 coordination numbers. Between like materials the Tauc gap did no better than predicting no change. There were too few cases to judge dielectric constant κ. No formation energy or thermal conductivity was compared.", "properties": {"density": {"bar": "met", "least_change_taken_as_resolved": "10%"}, "Young's modulus": {"bar": "missed, with an error in a change of 20%, against a bar of 13% and 44% for predicting no change", "least_change_taken_as_resolved": "22%"}, "refractive index": {"bar": "missed, with an error in a change of 11%, against a bar of 3.5% and 22% for predicting no change", "least_change_taken_as_resolved": "13%"}, "mean bond length": {"bar": "missed, with an error in a change of 2.7% among films, against a bar of 2% and 22% for predicting no change", "least_change_taken_as_resolved": "4%"}, "mean coordination number": {"bar": "missed, with an error in a change of 13% (15% among films), against a bar of 10% and 69% for predicting no change", "least_change_taken_as_resolved": "17%"}}, "failed": {"Tauc gap, between like materials": "an error in a change of 29%, against a bar of 9% and 24% for predicting no change"}}, "atoms_in_the_cell": {"As": 36, "Ge": 5, "Se": 59}, "density_g_per_cm3": 4.485, "youngs_modulus_gpa": 17.947, "mean_coordination": 2.46, "mean_bond_length_angstrom": 2.425, "formation_energy_ev_per_atom": -0.065, "bulk_modulus_gpa": 14.658, "shear_modulus_gpa": 6.924, "failures": [], "structure_from_the_learned_potential": {"cubic_cell_side_angstrom": 14.244, "positions_angstrom": {"As": [[13.425, 8.57, 9.578], [7.039, 10.729, 1.981], [9.5, 3.505, 11.197], [13.459, 5.654, 7.778], [1.886, 5.071, 2.854], [10.154, 9.967, 3.11], [7.183, 11.462, 11.766], [2.055, 12.314, 2.314], [13.304, 7.534, 2.977], [4.09, 12.122, 13.733], [5.964, 7.821, 7.736], [10.254, 13.544, 9.926], [8.29, 1.309, 2.004], [12.135, 13.199, 12.986], [2.42, 3.558, 6.38], [1.746, 12.319, 8.399], [13.953, 3.845, 2.679], [9.7, 0.992, 6.34], [4.576, 5.877, 12.605], [10.155, 3.786, 4.082], [7.009, 1.237, 8.691], [13.375, 11.998, 5.033], [9.966, 12.17, 7.883], [8.373, 5.432, 10.032], [2.943, 9.768, 6.148], [1.652, 6.534, 11.118], [12.263, 0.851, 3.804], [1.894, 0.93, 10.156], [11.407, 10.03, 8.51], [10.104, 7.469, 6.152], [3.346, 13.089, 4.93], [9.859, 6.77, 13.379], [13.237, 7.315, 13.576], [5.923, 4.105, 0.839], [6.48, 7.681, 0.718], [5.233, 14.121, 9.907]], "Ge": [[4.215, 1.671, 2.829], [5.405, 4.328, 8.118], [8.258, 10.443, 8.418], [1.451, 1.325, 1.352], [12.518, 1.705, 10.477]], "Se": [[11.07, 13.106, 0.928], [3.686, 1.258, 0.524], [6.765, 5.748, 6.764], [7.963, 6.89, 11.915], [5.973, 8.726, 2.799], [10.749, 4.597, 12.941], [3.076, 10.32, 8.497], [7.626, 5.636, 1.508], [11.994, 2.723, 5.286], [5.312, 14.206, 4.069], [8.313, 11.289, 3.958], [2.701, 10.604, 0.785], [2.699, 12.139, 11.727], [0.765, 10.796, 3.607], [5.368, 10.279, 12.929], [3.013, 13.987, 7.203], [13.95, 0.018, 5.376], [11.907, 5.829, 5.93], [1.64, 5.489, 5.217], [12.3, 6.482, 9.776], [6.327, 4.178, 10.314], [4.712, 11.171, 5.238], [12.538, 13.958, 9.187], [0.255, 13.536, 1.24], [5.474, 3.626, 3.165], [10.297, 2.615, 1.924], [9.681, 7.638, 3.776], [3.854, 7.468, 10.885], [5.492, 2.194, 7.076], [12.757, 8.921, 1.077], [11.456, 8.304, 12.256], [0.409, 2.799, 10.619], [11.354, 9.517, 6.162], [8.36, 2.679, 5.275], [8.82, 13.62, 0.568], [0.341, 7.794, 7.654], [11.104, 3.301, 9.393], [10.268, 13.849, 4.447], [7.184, 2.206, 0.042], [6.618, 13.802, 11.892], [0.071, 2.994, 0.444], [6.278, 10.971, 9.584], [14.167, 11.205, 7.147], [11.522, 1.246, 12.614], [3.07, 4.797, 8.285], [1.285, 13.978, 12.145], [1.324, 7.261, 2.166], [12.327, 5.484, 2.095], [4.183, 7.042, 0.437], [10.583, 11.898, 11.638], [1.991, 1.791, 3.666], [0.917, 8.363, 12.549], [4.064, 1.812, 10.806], [7.371, 9.352, 6.485], [9.592, 8.831, 9.533], [4.177, 7.733, 6.119], [7.736, 13.784, 7.043], [2.426, 4.792, 12.64], [9.041, 9.756, 0.973]]}}, "structure_relaxed_by_dft": {"cubic_cell_side_angstrom": 14.191, "positions_angstrom": {"As": [[13.279, 8.526, 9.568], [7.032, 10.765, 2.062], [9.558, 3.537, 11.229], [13.297, 5.569, 7.806], [2.008, 5.142, 2.905], [10.118, 9.911, 3.213], [7.094, 11.326, 11.707], [2.0, 12.245, 2.321], [13.35, 7.589, 2.999], [4.014, 12.053, 13.702], [5.904, 7.712, 7.678], [10.141, 13.599, 9.825], [8.285, 1.332, 1.944], [12.1, 13.095, 12.838], [2.204, 3.468, 6.464], [1.667, 12.218, 8.393], [14.027, 3.91, 2.681], [9.81, 1.1, 6.241], [4.6, 5.79, 12.556], [10.126, 3.867, 4.042], [7.062, 1.288, 8.701], [13.25, 11.98, 5.008], [9.683, 12.244, 7.747], [8.426, 5.399, 9.996], [2.901, 9.67, 6.132], [1.6, 6.366, 11.169], [12.263, 0.937, 3.71], [1.963, 0.962, 10.109], [11.43, 10.056, 8.511], [10.082, 7.479, 6.2], [3.298, 12.996, 4.913], [9.906, 6.802, 13.323], [13.212, 7.404, 13.549], [5.938, 4.097, 0.784], [6.515, 7.698, 0.741], [5.276, 14.11, 9.9]], "Ge": [[4.209, 1.656, 2.812], [5.347, 4.275, 8.098], [8.148, 10.392, 8.36], [1.425, 1.306, 1.324], [12.536, 1.673, 10.33]], "Se": [[11.081, 13.072, 0.871], [3.675, 1.25, 0.503], [6.762, 5.66, 6.718], [7.967, 6.813, 11.921], [5.956, 8.713, 2.818], [10.948, 4.699, 12.816], [2.924, 10.169, 8.507], [7.664, 5.618, 1.455], [11.93, 2.748, 5.294], [5.272, 14.147, 4.107], [8.297, 11.308, 4.038], [2.733, 10.494, 0.864], [2.519, 12.122, 11.757], [0.693, 10.742, 3.64], [5.242, 10.197, 12.858], [2.953, 13.862, 7.201], [13.908, 0.029, 5.315], [11.885, 5.877, 5.861], [1.356, 5.37, 5.22], [12.112, 6.447, 9.751], [6.444, 4.02, 10.266], [4.701, 11.097, 5.321], [12.45, 13.882, 9.05], [0.238, 13.436, 1.162], [5.584, 3.554, 3.112], [10.249, 2.708, 1.87], [9.56, 7.613, 3.818], [3.785, 7.287, 10.785], [5.437, 2.102, 7.085], [12.736, 8.999, 1.118], [11.45, 8.411, 12.204], [0.43, 2.833, 10.375], [11.373, 9.505, 6.145], [8.336, 2.701, 5.232], [8.815, 13.521, 0.581], [0.35, 7.639, 7.72], [11.068, 3.28, 9.321], [10.27, 13.875, 4.314], [7.214, 2.222, 14.145], [6.604, 13.686, 11.898], [14.188, 2.938, 0.427], [6.158, 10.883, 9.536], [14.104, 11.105, 7.078], [11.6, 1.233, 12.493], [3.007, 4.704, 8.3], [1.226, 14.063, 12.116], [1.377, 7.282, 2.119], [12.355, 5.531, 2.121], [4.24, 7.026, 0.412], [10.448, 11.896, 11.478], [1.986, 1.813, 3.633], [1.01, 8.31, 12.534], [4.111, 1.83, 10.862], [7.298, 9.249, 6.431], [9.569, 8.835, 9.442], [4.09, 7.614, 6.099], [7.76, 13.764, 6.973], [2.469, 4.702, 12.748], [9.015, 9.745, 1.053]]}}, "run_times": ["melt and quench on a learned NEP in LAMMPS, and an anneal on PET-MAD-S 1.6, 6 runs (100 atoms): 902 to 1,529 s each on 4 vCPUs (AMD EPYC).", "r²SCAN+rVV10 relaxation in VASP, 6 runs (100 atoms): 300 to 1,027 s each on 16 vCPUs (AMD EPYC, Intel Xeon).", "r²SCAN response to a field in VASP, 4 runs (100 atoms): 1,393 to 4,289 s each on 16 vCPUs (AMD EPYC).", "r²SCAN+rVV10 elastic constants in VASP, 6 runs (100 atoms): 571 to 1,247 s each on 16 vCPUs (AMD EPYC, Intel Xeon).", "HSE06 levels in VASP, 4 runs (100 atoms): 153 to 244 s each on 16 vCPUs (AMD EPYC, Intel Xeon).", "r²SCAN optical spectrum in VASP, 4 runs (100 atoms): 407 to 976 s each on 16 vCPUs (AMD EPYC, Intel Xeon).", "r²SCAN+rVV10 force constants in VASP, 3 runs (100 atoms): 370 to 623 s each on 16 vCPUs (AMD EPYC)."]}